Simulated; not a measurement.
{"formula": "C8H20N2O2S", "space_group": "C2/c", "property": "relaxed structure and formation energy", "method": {"name": "r²SCAN+rVV10", "program": "dft", "known_error": "On molecular and organic crystals with hydrogen in our tests, none with a Hubbard U, it put 14 formation energies 0.1 eV per atom below their measured enthalpies, and made volumes 5% too small, on average. Its competing phases and elements may have used any of our builds. Put on one zero, their energies agreed within 0.13 meV per atom in nine of ten, but about one magnetic run in fifty ended in another state."}, "notes": ["The hull is built from a list of measured and predicted phases of these elements, in the same method. Most of those were relaxed by a learned potential and then loosely by DFT, which in a few left the potential's cell as it was.", "The formation energy leaves out zero-point energy, which matters with so much hydrogen, and in our tests those of compounds rich in N–H bonds lay 0.06 to 0.19 eV per atom below their measured enthalpies.", "The cohesive energy is relative to free atoms, and not to free molecules.", "An organic compound can lie far above the hull and still keep, since its bonds change only over high barriers.", "The groups are judged by their atoms' distances, and leave out bonds to metals.", "A label such as C1 counts that element's sites, in the structure's order.", "The formation energy is relative to graphite, H₂ molecules, O₂ molecules, N₂ molecules and orthorhombic S₈.", "Our list of phases has no other structure of this formula, so none was compared.", "In a crystal of molecules, the gap in r²SCAN+rVV10 was typically 35 to 45% narrower than by G₀W₀ in our tests."], "values": {"formation_energy_eV_per_atom": -0.281, "energy_above_hull_meV_per_atom": 117, "cohesive_energy_eV_per_atom": 4.12, "band_gap_eV": 5.81, "gap_is_direct": true, "least_direct_gap_eV": 5.81, "density_g_per_cm3": 1.27, "volume_Å3_per_atom": 8.26, "magnetic_order": "none", "covalent_groups_of_non_metals_per_formula_unit": {"C8H20N2O2S": 1}, "dimensions_of_bonding": 0, "is_polar": false, "nearest_neighbours_Å": {"H–N": 1.02, "C–H": 1.09, "O–S": 1.44}, "neighbours": {"C1": "2 H at 1.09 and 1.10 Å (108° apart), 1 N at 1.47 Å and 1 C at 1.53 Å (N–C–C 110°)", "C2 and C3": "3 H at 1.09 to 1.10 Å and 1 C at 1.52 Å", "C4": "1 H at 1.10 Å and 3 C (2 at 1.52 and 1 at 1.53 Å)", "H1, H2, H3, H4, H5, H6, H7, H8 and H10": "1 C at 1.09 to 1.10 Å", "H9": "1 N at 1.02 Å, facing 1 O at 1.89 Å (N–H···O 158°)", "O": "1 S at 1.44 Å", "N": "1 H at 1.02 Å, 1 C at 1.47 Å and 1 S at 1.63 Å (C–N–S 118°)", "S": "2 O at 1.44 Å (120° apart) and 2 N at 1.63 Å"}, "lowest_mixture_of_other_formulas": [{"formula": "(NH4)2S", "space_group": "Fm-3m", "share_of_atoms": 0.333, "formation_energy_eV_per_atom": -0.377, "structure_is_from": "OQMD"}, {"formula": "CH4", "space_group": "I-43m", "share_of_atoms": 0.303, "formation_energy_eV_per_atom": -0.258, "structure_is_from": "the Materials Project"}, {"formula": "H2O", "space_group": "R-3", "share_of_atoms": 0.182, "formation_energy_eV_per_atom": -1.067, "structure_is_from": "the Materials Project"}, {"formula": "C", "share_of_atoms": 0.182}], "energy_above_that_mixture_meV_per_atom": 117}, "structure": {"cell": {"a": 8.045, "b": 6.296, "c": 21.924, "beta": 100.8}, "sites": [["C", "8f", 0.0059, 0.2376, 0.3306], ["C", "8f", 0.0281, 0.0342, 0.9148], ["C", "8f", 0.0582, 0.3535, 0.4419], ["C", "8f", 0.0904, 0.1812, 0.3969], ["H", "8f", 0.0007, 0.0974, 0.3006], ["H", "8f", 0.0775, 0.3635, 0.0575], ["H", "8f", 0.049, 0.1579, 0.8821], ["H", "8f", 0.1076, 0.0284, 0.5849], ["H", "8f", 0.0996, 0.5091, 0.4287], ["H", "8f", 0.1242, 0.2903, 0.1704], ["H", "8f", 0.0927, 0.0803, 0.9613], ["H", "8f", 0.1227, 0.3194, 0.4893], ["H", "8f", 0.2114, 0.3596, 0.2968], ["H", "8f", 0.227, 0.1692, 0.3975], ["O", "8f", 0.1313, 0.3293, 0.7277], ["N", "8f", 0.0993, 0.4108, 0.3069], ["S", "4e", 0, 0.5558, 0.25]], "relaxed_in": "r²SCAN+rVV10", "before_relaxation": {"source": "a measured one from the Crystallography Open Database", "space_group": "C2/c", "cell": {"a": 8.546, "b": 6.207, "c": 22.984, "beta": 96.79}, "sites": [["C", "8f", 0.0092, 0.232, 0.3285], ["C", "8f", 0.0412, 0.0307, 0.9094], ["C", "8f", 0.0623, 0.3605, 0.4306], ["C", "8f", 0.0838, 0.18, 0.3892], ["H", "8f", 0.0065, 0.1029, 0.3047], ["H", "8f", 0.0462, 0.3674, 0.0625], ["H", "8f", 0.0615, 0.1375, 0.881], ["H", "8f", 0.0688, 0.0321, 0.5856], ["H", "8f", 0.0918, 0.494, 0.4138], ["H", "8f", 0.0987, 0.2778, 0.1697], ["H", "8f", 0.1025, 0.0621, 0.9461], ["H", "8f", 0.1274, 0.3361, 0.4669], ["H", "8f", 0.166, 0.358, 0.288], ["H", "8f", 0.1973, 0.1731, 0.3866], ["O", "8f", 0.1198, 0.3396, 0.7254], ["N", "8f", 0.0922, 0.3989, 0.3011], ["S", "4e", 0, 0.5454, 0.25]]}}, "measured": ["The calculation began from the structure of COD 4116862 (Journal of the American Chemical Society, 1998, doi:10.1021/ja981707c)."], "notes_on_the_results": {"notes": ["DFT reaches this structure both by itself and after a learned potential has taken the relaxation's first steps. No distortion of lower symmetry was looked for, except any that an order of spins or orbitals brings, so the crystal may be unstable against one.", "Its volume ends 10% smaller than in the measured structure from which it began. The calculation leaves out thermal and zero-point expansion.", "The strongest bonds, judged by their lengths, form separate C₈H₂₀O₂N₂S groups, and the shortest contact between those is H–O at 1.89 Å. Between atoms other than H it is O–N at 2.86 Å.", "No moments survive from a start with parallel spins.", "The band gap is direct, at Γ."]}, "run_times": {"relaxation_and_ground_state": ["The learned potential PET-MAD, first guess at the structure, which DFT may not use (66 atoms): 39 s on 4 vCPUs (AMD EPYC).", "r²SCAN+rVV10 single point, 2 runs (66 atoms, 21 k-points, spin-polarised): 7 to 15 s each on 16 vCPUs.", "r²SCAN+rVV10 relaxation, 5 runs (66 atoms): from 11 s (21 k-points, 2 steps) to 97 s (21 k-points, 13 steps) on 16 vCPUs, summing to 3.4 min.", "r²SCAN+rVV10 single point with band energies, 2 runs (66 atoms, 21 k-points): 7 s (bands at 24 k-points) and 15 s (bands at 65 k-points) on 16 vCPUs.", "Together these used 69 vCPU-minutes."]}}